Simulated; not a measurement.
{"material": "amorphous SiO₂/largely crystalline HfO₂ with an oxide layer of 50% Ge and 50% La, at 3.6×10¹⁴ cations/cm²", "family": "thinner and thicker dipole layers between amorphous silica and largely crystalline hafnia", "design": {"dopant": "La", "codopant": "Ge", "share": 50, "cations": 4}, "added_cations_1e14_per_cm2": {"Ge": 1.81, "La": 1.81}, "method": "Learned potentials made this structure. NEP89 quenched the two films, and PET-MAD relaxed them, and then, with every mass set to 25 u, melted the middle of the stack at 5000 K, held it at 3200 K for 4.5 ps, cooled it to 1400 K in 9 ps and then to 100 K, and relaxed it. r²SCAN at 500 eV (PAW, Γ point, dipole correction) then relaxed it for up to 12 steps, towards 0.12 eV/Å. Atoms tagged 0 stayed where the potentials put them, and those tagged 2 moved as one body. The undoped stacks' and crystalline oxides' values were calculated beforehand in the DFT code, with the same PAW files. A threshold shift is the vacuum step of a blank, which is the same stack with a layer of HfO₂, less this stack's. The blank's layer has as many cations as this one. What HSE06 adds to the blank is taken from a blank with eight. No cell was tested for whether bonds still join the silica to the hafnia.", "check_against_measurements": "At this dose the method failed its check. With La, Al and Y, mean shifts from the blank were 0.165 V off, where predicting no shift gives 0.166, though the three came out in the measured order. From the stack with no layer, which wasn't the check's zero, they were 0.05 V off. The measured values were interpolated or scaled from other doses, and the other elements and quantities are unchecked at this one. No measured shift was compared for Ge. Measured with La alone, in other stacks: −55 mV for each 10¹⁴/cm² (Suarez-Segovia et al., IEEE Electron Device Letters), and −0.35 V from a cap of unknown dose (Sato et al., VLSI Symposium 2008).", "limits": "There is no silicon channel, gate metal or fixed charge, and the layer was put at the interface by hand. The potentials have no explicit long-range electrostatics. PET-MAD's energies favour large dipoles more than r²SCAN's do, so it probably exaggerates differences between layers. The slab's free faces can set its gap. The melt's height is fixed by an assumed volume for each oxide, which the added thickness mostly repeats.", "note": "This is one small glass. Its step scatters from glass to glass by 0.6 to 1.2 V, depending on the layer, so only the mean of many is a prediction. A state's shares are as the DFT code divides it among the atoms, and another division would give other shares.", "zero_of_the_shifts": "The blank only adds HfO₂ to HfO₂, which should shift nothing, yet its vacuum step lies 0.21 ± 0.05 V from that of the stack with no layer, for an unknown cause. So the zero of these shifts is unsure by about that much, and those from the blank were mostly more negative than the measured ones.", "threshold_shift_of_all_cells_V": {"mean": -0.225, "standard_error": 0.069, "cells": 127, "mean_from_the_stack_with_no_layer": -0.007}, "r2SCAN": {"vacuum_step_hafnia_less_silica_eV": -1.327, "slab_gap_eV": 4.571, "highest_filled_state_shares": {"Si": 0.0, "O": 0.95, "Hf": 0.05, "Ge": 0.0, "La": 0.0}, "lowest_empty_state_shares": {"Si": 0.0, "O": 0.41, "Hf": 0.55, "Ge": 0.01, "La": 0.03}, "threshold_shift_V": 0.725, "largest_force_left_eV_per_angstrom": 0.118, "dopants": {"Ge": {"effective_coordination_number": 3.95, "oxygen_bond_angstrom": 1.737, "share_of_its_oxygens_on_Si": 0.43, "share_of_its_oxygens_on_Hf": 0.43}, "La": {"effective_coordination_number": 3.19, "oxygen_bond_angstrom": 2.294, "share_of_its_oxygens_on_Si": 0.71, "share_of_its_oxygens_on_Hf": 0.57}}, "Si_O_Si_bridges": 44, "oxygens_on_one_Si": 8, "O_O_bonds": 0}, "structure_from_the_learned_potentials": {"cell_angstrom": [10.5, 10.5, 28.0], "elements": "Si Si O O O O O Si O O Si O O O Si O O O Si O O Si Si O O O O Si O O O O Si O Si O Si O Si O O O O O Si O Si Si Si O O Si Si O O O O O O Si O O O O O Si O Si Si O Si O O O O Hf O Hf Hf Hf O O O O O O Hf Hf Hf O O O Hf Hf Hf O O O O O Hf O O O O Hf Hf O O Hf O Hf O O O Hf Hf O O O Hf Hf O O Hf O Hf Hf O Hf O Hf O O O O O O O O O O O O O Ge O O O Ge La O O O La", "tags": "00011101010000001100100100011011000111101101111110000000010110110001011022212212211211211212211211212222111122221212121212111122212211111111222211111111111", "positions_angstrom": [[7.484, 8.54, 6.355], [7.099, 0.85, 6.344], [1.597, 6.34, 6.013], [8.349, 0.416, 11.675], [5.818, 4.004, 12.218], [6.634, 0.367, 9.718], [4.735, 9.194, 9.022], [2.026, 10.143, 11.184], [6.748, 2.186, 5.478], [0.427, 10.215, 11.541], [2.865, 2.581, 6.48], [6.34, 3.605, 7.588], [8.898, 7.745, 6.402], [1.711, 3.65, 6.044], [1.023, 4.974, 6.655], [5.766, 0.5, 7.244], [2.453, 4.895, 12.44], [8.08, 5.144, 12.254], [5.43, 6.338, 6.119], [4.28, 2.982, 5.84], [7.591, 2.761, 10.753], [6.027, 9.98, 8.494], [9.657, 0.68, 8.174], [10.257, 2.533, 11.68], [5.428, 6.012, 7.734], [2.886, 7.628, 7.97], [1.308, 4.886, 8.257], [2.838, 4.005, 13.753], [1.183, 6.33, 10.638], [9.919, 5.189, 6.463], [5.794, 1.371, 12.004], [0.01, 5.492, 12.918], [6.574, 5.019, 8.371], [10.076, 2.051, 8.968], [5.82, 3.424, 6.047], [1.63, 3.277, 10.137], [7.094, 1.22, 11.016], [3.83, 2.816, 13.205], [1.345, 6.055, 12.228], [6.456, 7.503, 5.689], [2.558, 0.935, 10.384], [9.9, 4.561, 9.897], [7.07, 8.876, 7.903], [1.284, 0.786, 16.899], [7.119, 4.241, 11.289], [6.592, 5.019, 9.974], [9.134, 4.911, 13.542], [4.859, 2.726, 11.977], [9.402, 9.81, 10.98], [3.097, 2.569, 8.08], [2.08, 8.963, 5.884], [1.762, 10.338, 6.714], [2.645, 7.499, 6.365], [8.332, 1.097, 7.364], [2.472, 10.2, 8.158], [7.482, 9.965, 5.544], [10.321, 6.966, 8.414], [2.433, 8.825, 10.324], [4.007, 6.961, 5.676], [0.435, 5.724, 9.348], [2.831, 10.017, 12.588], [2.395, 1.121, 5.96], [9.449, 10.056, 9.356], [4.22, 2.857, 10.483], [0.201, 0.15, 7.044], [9.241, 6.435, 7.292], [7.943, 5.784, 7.984], [0.016, 3.05, 10.194], [3.154, 8.936, 8.892], [1.741, 7.444, 12.969], [2.878, 2.392, 9.696], [5.884, 4.93, 5.391], [5.482, 4.17, 20.592], [5.485, 7.671, 20.586], [8.01, 0.677, 20.786], [0.17, 7.687, 18.5], [8.007, 7.675, 20.783], [4.226, 0.671, 22.17], [5.192, 0.604, 18.443], [9.476, 4.173, 22.182], [2.756, 7.668, 20.777], [3.462, 5.197, 14.74], [1.32, 5.892, 18.987], [0.235, 0.684, 20.588], [8.789, 5.999, 14.735], [8.16, 9.228, 15.009], [4.227, 4.169, 22.175], [10.454, 0.711, 18.41], [2.544, 9.611, 17.066], [5.516, 2.423, 22.549], [9.412, 6.21, 17.96], [0.232, 4.171, 20.598], [9.476, 7.674, 22.17], [7.878, 2.449, 17.359], [10.398, 4.264, 18.404], [3.076, 2.417, 22.604], [9.048, 4.045, 16.86], [6.564, 4.086, 16.889], [0.268, 9.426, 22.532], [9.432, 9.272, 18.154], [1.644, 9.422, 21.065], [0.234, 7.67, 20.588], [2.76, 0.674, 20.779], [3.077, 9.419, 22.59], [9.079, 0.878, 16.806], [2.659, 2.46, 17.388], [7.789, 5.71, 16.584], [4.155, 9.212, 18.281], [8.326, 5.929, 22.603], [9.479, 0.675, 22.173], [5.487, 0.681, 20.59], [1.64, 2.421, 21.078], [8.93, 8.417, 11.588], [5.515, 9.422, 22.537], [3.842, 4.106, 17.055], [6.892, 5.923, 21.075], [5.272, 4.168, 18.506], [8.007, 4.174, 20.795], [4.086, 5.97, 18.805], [3.077, 5.924, 22.601], [5.492, 7.586, 18.414], [6.894, 9.426, 21.074], [9.34, 2.457, 18.787], [1.611, 7.621, 17.097], [7.832, 9.63, 16.92], [6.623, 2.44, 18.951], [4.225, 7.668, 22.165], [1.64, 5.918, 21.077], [8.329, 9.424, 22.601], [2.692, 5.813, 17.378], [0.266, 5.926, 22.549], [6.892, 2.425, 21.08], [3.78, 0.788, 16.923], [4.266, 7.038, 16.536], [6.616, 9.439, 18.886], [1.355, 2.396, 18.936], [6.643, 5.84, 18.868], [6.556, 0.753, 16.946], [4.104, 2.379, 18.828], [1.372, 9.532, 18.891], [8.328, 2.424, 22.609], [5.516, 5.922, 22.542], [0.268, 2.421, 22.552], [2.756, 4.17, 20.792], [1.686, 3.167, 14.482], [4.695, 6.46, 14.925], [4.484, 7.758, 13.694], [7.032, 7.659, 17.017], [2.522, 9.235, 15.13], [2.901, 8.583, 13.602], [7.682, 7.82, 13.453], [1.363, 4.208, 17.075], [9.063, 3.412, 14.07], [6.365, 6.114, 14.858], [0.016, 1.795, 13.728]]}, "structure_after_r2SCAN": {"cell_angstrom": [10.5, 10.5, 28.0], "elements": "Si Si O O O O O Si O O Si O O O Si O O O Si O O Si Si O O O O Si O O O O Si O Si O Si O Si O O O O O Si O Si Si Si O O Si Si O O O O O O Si O O O O O Si O Si Si O Si O O O O Hf O Hf Hf Hf O O O O O O Hf Hf Hf O O O Hf Hf Hf O O O O O Hf O O O O Hf Hf O O Hf O Hf O O O Hf Hf O O O Hf Hf O O Hf O Hf Hf O Hf O Hf O O O O O O O O O O O O O Ge O O O Ge La O O O La", "tags": "00011101010000001100100100011011000111101101111110000000010110110001011022212212211211211212211211212222111122221212121212111122212211111111222211111111111", "positions_angstrom": [[7.484, 8.54, 6.355], [7.099, 0.85, 6.344], [1.597, 6.34, 6.013], [8.348, 0.421, 11.666], [5.705, 3.93, 12.199], [6.638, 0.35, 9.719], [4.735, 9.194, 9.022], [1.944, 10.146, 11.109], [6.748, 2.186, 5.478], [0.368, 10.118, 11.54], [2.865, 2.581, 6.48], [6.34, 3.605, 7.588], [8.898, 7.745, 6.402], [1.711, 3.65, 6.044], [1.023, 4.974, 6.655], [5.766, 0.5, 7.244], [1.988, 4.607, 12.433], [7.922, 5.171, 12.218], [5.43, 6.338, 6.119], [4.28, 2.982, 5.84], [7.546, 2.756, 10.766], [6.027, 9.98, 8.494], [9.657, 0.68, 8.174], [10.268, 2.469, 11.682], [5.428, 6.012, 7.734], [2.886, 7.628, 7.97], [1.308, 4.886, 8.257], [2.702, 3.835, 13.662], [1.162, 6.311, 10.623], [9.919, 5.189, 6.463], [5.781, 1.311, 12.009], [-0.223, 5.753, 12.893], [6.574, 5.019, 8.371], [10.076, 2.051, 8.968], [5.82, 3.424, 6.047], [1.617, 3.303, 10.115], [7.078, 1.208, 11.017], [3.66, 2.658, 13.059], [1.199, 6.0, 12.209], [6.456, 7.503, 5.689], [2.394, 0.943, 10.301], [9.885, 4.541, 9.905], [7.07, 8.876, 7.903], [0.659, 0.926, 16.422], [7.006, 4.217, 11.286], [6.508, 4.996, 9.966], [8.969, 5.058, 13.524], [4.793, 2.621, 11.936], [9.35, 9.784, 10.94], [3.097, 2.569, 8.08], [2.08, 8.963, 5.884], [1.762, 10.338, 6.714], [2.645, 7.499, 6.365], [8.332, 1.097, 7.364], [2.472, 10.2, 8.158], [7.482, 9.965, 5.544], [10.321, 6.966, 8.414], [2.382, 8.813, 10.289], [4.007, 6.961, 5.676], [0.414, 5.706, 9.342], [2.85, 10.067, 12.441], [2.395, 1.121, 5.96], [9.432, 10.05, 9.33], [4.216, 2.74, 10.423], [0.201, 0.15, 7.044], [9.241, 6.435, 7.292], [7.943, 5.784, 7.984], [0.014, 3.034, 10.21], [3.154, 8.936, 8.892], [1.82, 7.301, 12.925], [2.83, 2.382, 9.669], [5.884, 4.93, 5.391], [4.885, 4.342, 20.21], [4.887, 7.843, 20.203], [7.413, 0.849, 20.404], [-0.417, 7.869, 18.136], [7.41, 7.847, 20.401], [3.628, 0.842, 21.787], [4.601, 0.791, 18.056], [8.878, 4.345, 21.799], [2.158, 7.839, 20.394], [3.459, 5.1, 14.338], [0.738, 6.072, 18.64], [-0.362, 0.855, 20.206], [8.491, 6.143, 14.646], [7.725, 9.385, 14.69], [3.63, 4.34, 21.792], [9.879, 0.898, 18.011], [1.969, 9.788, 16.727], [4.918, 2.594, 22.167], [8.842, 6.377, 17.704], [-0.366, 4.343, 20.216], [8.879, 7.846, 21.788], [7.285, 2.599, 17.018], [9.843, 4.408, 18.062], [2.479, 2.588, 22.222], [8.449, 4.205, 16.602], [5.962, 4.209, 16.552], [-0.33, 9.597, 22.15], [8.856, 9.456, 17.775], [1.047, 9.593, 20.683], [-0.364, 7.841, 20.205], [2.162, 0.846, 20.396], [2.48, 9.59, 22.208], [8.515, 1.074, 16.401], [2.06, 2.658, 16.849], [7.231, 5.86, 16.401], [3.572, 9.366, 17.91], [7.729, 6.1, 22.22], [8.882, 0.846, 21.79], [4.889, 0.853, 20.208], [1.043, 2.593, 20.696], [8.788, 8.396, 11.449], [4.918, 9.594, 22.154], [3.22, 4.339, 16.71], [6.295, 6.095, 20.692], [4.655, 4.317, 18.133], [7.41, 4.346, 20.413], [3.515, 6.156, 18.493], [2.48, 6.095, 22.218], [4.92, 7.777, 18.049], [6.297, 9.597, 20.691], [8.736, 2.578, 18.454], [1.043, 7.802, 16.752], [7.266, 9.803, 16.547], [6.016, 2.576, 18.593], [3.627, 7.84, 21.782], [1.042, 6.09, 20.695], [7.731, 9.596, 22.219], [2.108, 6.022, 17.083], [-0.331, 6.097, 22.166], [6.294, 2.596, 20.698], [3.185, 0.941, 16.55], [3.77, 7.12, 16.182], [6.027, 9.621, 18.525], [0.76, 2.578, 18.472], [6.09, 6.008, 18.448], [5.973, 0.911, 16.566], [3.516, 2.557, 18.371], [0.784, 9.731, 18.519], [7.731, 2.595, 22.226], [4.918, 6.094, 22.159], [-0.33, 2.592, 22.169], [2.159, 4.342, 20.41], [1.734, 2.983, 14.648], [4.427, 6.489, 14.681], [4.388, 7.889, 13.551], [6.456, 7.868, 16.661], [2.097, 9.324, 14.833], [2.788, 8.642, 13.442], [7.375, 7.852, 13.209], [0.743, 4.474, 16.679], [9.033, 3.544, 14.014], [6.091, 6.153, 14.619], [-0.266, 1.74, 13.784]]}, "run_times": ["melt and quench of 2 cells with the learned potential PET-MAD, 64 runs (155 atoms): 2,180 to 5,433 s each on 4 vCPUs (AMD EPYC, Intel Xeon).", "r²SCAN relaxation, 128 runs (155 atoms): 104 to 811 s each on 16 vCPUs (AMD EPYC, Intel Xeon).", "HSE06 single point, 4 runs (155 atoms): 494 to 588 s each on 16 vCPUs (AMD EPYC)."]}